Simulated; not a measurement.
{"formula": "Fr2LiMn3F12", "space_group": "R-3", "property": "effective masses", "method": {"name": "r²SCAN+U without spin–orbit coupling or phonons, as the bare bands' conductivity masses, averaged over each edge's carriers at 300 K", "program": "The DFT code and BoltzTraP2 26.3.1"}, "notes": ["A carrier's mass is the harmonic mean over directions.", "The distance to the next band is the least at one k-point, among the states within 0.1 eV of the edge.", "A density-of-states mass is that of one band with both spins which would hold as many carriers.", "The moments are held in their order, which a real crystal may have lost at 300 K. Another order, even of nearly the same energy, can halve or double a heavy mass.", "These masses can depend strongly on the U, and with the same U two codes differed by a quarter in one of our tests. Real carriers in such a crystal may hop as small polarons, which are left out.", "Coordinates of k are in the reciprocal axes of the conventional cell.", "The remaining notes are on the crystal's structure and ground state.", "Nearly all the compounds of Fr from which the hull is built are copies of like elements' compounds, so a missing competing phase is likelier than usual.", "In our tests on five chlorides and bromides, the gap in r²SCAN with a U was up to 1.5 eV too narrow. We have tested no fluoride, whose gap may be several eV too narrow.", "r²SCAN+U can choose the wrong magnetic order, or give one to a crystal that really has none."], "caution": "Some of these results are doubtful; see the notes after them.", "structure": {"cell": {"a": 7.505, "c": 17.342}, "sites": [["Fr", "6c", 0, 0, 0.37], ["Li", "3a", 0, 0, 0], ["Mn", "9d", 0.5, 0, 0.5], ["F", "18f", 0.0751, 0.5248, 0.6013], ["F", "18f", 0.0774, 0.557, 0.8586]], "relaxed_in": "r²SCAN+U (U = 1.7 eV on Mn)", "starting_structure": "a guess, made by putting other elements into another crystal's structure, with its cell estimated from like compounds, by learned potentials and a fit to DFT's volumes"}, "values": {"electron_mass_mₑ": 5.8, "electron_masses_by_direction_mₑ": {"in the ab plane": 9.0, "along c": 3.4}, "electron_density_of_states_mass_mₑ": 7.3, "effective_density_of_conduction_states_at_300_K_per_cm3": 5e+20, "conduction_bottom_at": "near k = (0.17, 0.17, 0)", "distance_to_the_next_conduction_band_of_its_spin_eV": 0.08, "distance_to_the_conduction_bottom_of_the_other_spin_eV": 1.92, "hole_mass_mₑ": 3.1, "hole_masses_by_direction_mₑ": {"in the ab plane": 2.3, "along c": 8.9}, "hole_density_of_states_mass_mₑ": 2.2, "effective_density_of_valence_states_at_300_K_per_cm3": 8.2e+19, "valence_top_at": "zone-boundary point k = (0, 0, 1.5)", "distance_to_the_next_valence_band_of_its_spin_eV": 0.82, "distance_to_the_valence_top_of_the_other_spin_eV": 2.43}, "ground_state": {"method": "r²SCAN+U", "program": "dft", "energy_above_hull_meV_per_atom": 0, "magnetic_order": "ferromagnetic", "kind_of_order_is_decided_in_this_method": false}, "notes_on_the_results": {"notes": ["HSE06 puts the conduction bottom at Γ, so the electrons' masses may differ from these.", "The gap of these bands, 1.90 eV, is well under HSE06's, 3.62, but HSE06 can overstate the gaps of such compounds, so either may be the nearer.", "The remaining notes are on the crystal's structure and ground state.", "The magnetic order is undecided, since the lowest states are too close to rank with confidence.", "The gap depends on the order: in r²SCAN+U and on the same k-points, another state, with opposed spins and no net moment, has a gap that is 0.12 eV wider."], "on_the_method": {"known_error": "We have no test on magnets or on bands as narrow as its electrons' and holes', whose masses depend strongly on the functional and the U, and whose real carriers often hop as small polarons."}}, "run_times": {"this_property": ["r²SCAN+U single point with band energies, 6 runs (18 atoms, 256 k-points, spin-polarised): from 45 s (bands at 59 k-points) to 2.2 min (bands at 292 k-points) on 16 vCPUs, summing to 7.8 min.", "BoltzTraP2, band interpolation and Boltzmann transport (18 atoms, 4 bands, 351 irreducible k-points): 4 s on 4 vCPUs (AMD EPYC).", "Together these used 2.1 vCPU-hours."]}}